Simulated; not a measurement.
{"material": "amorphous Mg₄₈Si₄₅Ti₇ oxynitride with 12% N", "family": "silicate, aluminate and oxynitride glasses", "design": {"Al": 0, "Mg": 48, "Sr": 0, "La": 0, "Y": 0, "Sc": 0, "Ta": 0, "Ti": 7, "nitrogen": 12}, "nominal_atomic_percent": {"Mg": 19.72, "Si": 18.49, "Ti": 2.88, "O": 51.84, "N": 7.07}, "method": "A learned potential (a NEP fitted to r²SCAN) cooled 16 melts of about 399 atoms from 3850 K at 7 K/ps in LAMMPS. Anions were kept from pairing in the melts, and any percentage of N in the name is of the anions. The densities and neighbours are the potential's, at 300 K, over the 16 that stayed amorphous. The mean coordination counts the anions around a cation, which lie within 2.7 Å of Mg, 2.1 Å of Si and 2.55 Å of Ti, or 0.1 Å more for nitrogen. The neighbours are counted in the same way. The rest are means over small cells, which the potential quenched faster. r²SCAN in the DFT code relaxed the atoms without spin, in a cell whose volume the potential had set, and HSE06 was run on the result. A gap lies between a cell's highest filled and lowest empty levels at Γ, so tail and defect states count. The formation energy is from the elements' crystals and O₂ and N₂ molecules, with no correction. The quench is many orders of magnitude faster than any real melt's, and the glass has no hydrogen or pores, so a deposited film may be denser or lighter. This composition may crystallise, unmix or lose nitrogen when it is really melted.", "check_against_measurements": {"summary": "This method's density was compared with 56 measurements on bulk silicate, aluminate and oxynitride glasses, of which 23 were new after the potential's last refit. It was 4% low on average and 11% low at worst, in the only glass with Ta, and a change between two glasses was off by 3.7% (root mean square). Only one glass had Ti, and every one with nitrogen also had Mg, Sr, Sc, Y or La. The number density is the same quantity over the known mean mass, so it has the same errors. No deposited film was compared, and nor was any gap, formation energy or coordination number.", "properties": {"density": {"bar": "met", "least_change_taken_as_resolved": "8%"}, "number density": {"bar": "met", "least_change_taken_as_resolved": "8%"}}}, "density_g_per_cm3": {"mean": 2.784, "standard_error": 0.008}, "atoms_per_nm3": {"mean": 81.201, "standard_error": 0.224}, "mean_coordination": {"mean": 4.479, "standard_error": 0.011}, "formation_energy_ev_per_atom": {"mean": -2.691, "standard_error": 0.008}, "r2scan_gap_ev": {"mean": 2.825, "standard_error": 0.174}, "hse06_gap_ev": {"mean": 4.025, "standard_error": 0.18}, "each_glass_density_g_per_cm3": [2.787, 2.798, 2.771, 2.82, 2.809, 2.799, 2.805, 2.744, 2.782, 2.75, 2.806, 2.82, 2.721, 2.817, 2.756, 2.759], "neighbours": {"Mg": {"O": {"number": 4.447, "distance_angstrom": 2.093}, "N": {"number": 0.414, "distance_angstrom": 2.205}}, "Si": {"O": {"number": 3.254, "distance_angstrom": 1.641}, "N": {"number": 0.746, "distance_angstrom": 1.711}}, "Ti": {"O": {"number": 3.995, "distance_angstrom": 1.956}, "N": {"number": 0.945, "distance_angstrom": 1.975}}}, "small_cells": {"asked": 6, "relaxed": 6, "with_hse06": 6, "whose_relaxation_ended_early": 0, "with_crystalline_order": 0}, "run_times": ["a learned potential's quench at 7 K/ps in LAMMPS, 4 melts to a run, 4 runs (397 to 399 atoms): 3,172 to 4,195 s each on 4 vCPUs (AMD EPYC).", "a learned potential's quench of 6 small cells in LAMMPS (80 atoms): 386 s on 4 vCPUs (AMD EPYC).", "r²SCAN relaxation, 6 runs (80 to 83 atoms): 23 to 124 s each on 16 vCPUs (Intel Xeon).", "r²SCAN single point, 6 runs (80 to 83 atoms): 7 to 27 s each on 16 vCPUs (Intel Xeon).", "HSE06 single point, 6 runs (80 to 83 atoms): 18 to 34 s each on 16 vCPUs (Intel Xeon)."]}